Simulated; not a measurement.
{"formula": "Hf5Ge3", "space_group": "P6_3/mcm", "property": "vacancy", "of": {"defect": "Ge vacancy", "charge": 0}, "method": {"name": "r²SCAN supercell, relaxed in a fixed cell", "program": "dft", "known_error": "In 25 pure metals the vacancy's energy was 0.3 eV from the measured one on average and up to 1.1 eV off; no alloy or metallic compound was checked, and of magnetic compounds only two oxides, whose O vacancies were 0.3 and 0.9 eV too high."}, "notes": ["It is in a supercell of 48 atoms that repeats every 9.7 Å.", "Its cell was run without spin, so no moment was looked for.", "In the compound the chemical potential of Ge is at most its element's, and wherever it is lower, the vacancy costs less by as much.", "The values leave out spin–orbit coupling."], "values": {"formation_energy_with_its_atom_put_in_its_element_eV": 4.04, "the_same_with_no_atom_moved_eV": 4.27, "element_as": "Ge (space group Fd-3m)", "change_of_net_moment_muB": null}, "structure": {"cell": {"a": 7.96, "c": 5.53}, "sites": [["Hf", "4d", "1/3", "2/3", 0], ["Hf", "6g", 0.2525, 0, 0.25], ["Ge", "6g", 0.6109, 0, 0.25]], "relaxed_in": "r²SCAN", "starting_structure": "a calculated one from the Materials Project"}, "ground_state": {"method": "r²SCAN", "program": "dft", "energy_above_hull_meV_per_atom": 8, "magnetic_order": "none"}, "notes_on_the_results": {"notes": ["Relaxing moves the nearest atoms: 9 Hf by between 0.10 Å inwards and 0.14 Å outwards.", "A learned potential (PET-OMat) gave DFT its first guess, and found no other low minimum by pushing the atoms around this vacancy."]}, "run_times": {"this_property": ["The learned potential PET-OMat, relaxations of a supercell with a vacancy (47 atoms, 1 defect position): 22 s on 16 vCPUs (AMD EPYC).", "r²SCAN relaxation in a fixed cell, 2 runs (3×3×3 k-mesh): 90 s (48 atoms, 4 steps) and 2.4 min (47 atoms, 6 steps) on 16 vCPUs (AMD EPYC).", "r²SCAN single point, 3 runs: from 23 s (16 atoms, 588 k-points) to 6.6 min (47 atoms, 196 k-points) on 16 vCPUs (AMD EPYC), summing to 8.2 min.", "r²SCAN single point (16 atoms, 81 k-points): 22 s on 4 vCPUs (AMD EPYC).", "Together these used 3.3 vCPU-hours.", "Its runs, timed or not, include those on the perfect crystal, but not any shared ones behind its element's energy."]}}